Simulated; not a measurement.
{"formula": "Li2Mn(SO4)2", "space_group": "P2_1/c", "property": "magnetocrystalline anisotropy and orbital moments", "method": {"name": "r²SCAN with spin–orbit coupling, in the projected form, by second variation, without the spins' canting", "program": "dft", "known_error": "On insulators with first-row d³ or high-spin d⁵ ions in our tests, it missed the measured anisotropy by up to 0.35 meV per magnetic atom. On eight of those in the DFT code, second variation missed by up to 0.13 meV, which was half of that crystal's measured value, and gave the wrong sign for one with a tiny anisotropy. r²SCAN has no unique form for spins that can tilt. On 60 random magnets with small cells, in the DFT code but with older PAW data and coarser k-meshes, the spin–orbit part in its multicollinear form, which we trust less, differed from the projected form's by a median of 21%, and had the other sign for 6."}, "notes": ["These values belong to the calculated collinear order, which may well not be the real one, and another order would have others.", "Spin–orbit coupling is added to the collinear state by second variation. In r²SCAN the spin moments within atomic spheres are Mn ±4.24 μB. This calculation leaves out the U, so its moments and gap differ from the ground state's. Without spin–orbit coupling, and on a rough k-mesh, the gap is about 4.2 eV.", "The anisotropy is for 0 K, and includes the dipolar energy.", "The remaining notes are on the crystal's structure and ground state.", "In our tests on oxides of divalent Mn or Ni, the gap in r²SCAN with a U was mostly too narrow, by up to 1.8 eV.", "r²SCAN+U can choose the wrong magnetic order, or give one to a crystal that really has none."], "caution": "Some of these results are doubtful; see the notes after them.", "values": {"anisotropy_constant_MJ_per_m3": 0.033, "anisotropy_energy_meV_per_magnetic_atom": 0.032, "easy_axis": "[1 0 −0.10]", "hard_axis": "b", "direction_is_clear_of_the_known_error": false}, "structure": {"cell": {"a": 4.991, "b": 8.321, "c": 8.852, "beta": 121.07}, "sites": [["Li", "4e", 0.0181, 0.1305, 0.6047], ["Mn", "2a", 0, 0, 0], ["S", "4e", 0.3315, 0.6976, 0.2984], ["O", "4e", 0.1768, 0.5857, 0.1494], ["O", "4e", 0.1914, 0.6392, 0.7456], ["O", "4e", 0.2886, 0.6467, 0.4449], ["O", "4e", 0.3295, 0.2037, 0.1372]], "relaxed_in": "r²SCAN+U (U = 1.7 eV on Mn)", "starting_structure": "a calculated one from the Materials Project"}, "ground_state": {"method": "r²SCAN+U", "program": "dft", "energy_above_hull_meV_per_atom": 0, "magnetic_order": "antiferromagnetic"}, "notes_on_the_results": {"notes": ["In the calculated order, spins are parallel out to 4.99 Å, and opposed in all of the Mn–Mn pairs at 6.07 Å and in all at 6.25 Å. The real crystal's pattern can be another.", "The easiest direction comes out as [1 0 −0.10]. Spins along [1 0 0.89] cost 0.0320 meV per magnetic atom more, and along b, the hardest, 0.0343. The barrier between the first two is K = 0.0326 MJ/m³. K is less than semilocal functionals usually miss by in an insulator, so which direction is easier isn't settled.", "In meV per magnetic atom, the energy along [1 0 0.89] less that along [1 0 −0.10] is made of +0.0003 from spin–orbit coupling in second variation and +0.0318 from the dipolar fields between the atoms (without a sample's shape). Half the change in each element's spin–orbit energy is Li +0.0000, Mn +0.0000, S +0.0004, O −0.0001. That splits what two elements cause together equally between them, and would add up to the first part if second order were exact.", "Orbital moments projected on orthogonalised (Löwdin) atomic orbitals are all under 0.002 μB.", "The dipolar part is summed over the spin density of the run without spin–orbit coupling. It leaves out each atom's field on itself, taking an atom to be all the points that lie nearest to it. With touching spheres as the atoms, it would be +0.0311 meV per magnetic atom, in place of +0.0318.", "In its projected form, r²SCAN sees the spin density only along the direction that is being tested, so a tilt of the spins away from that direction has no exchange field. Symmetry lets the spins cant when they lie along some of these directions. The projected form leaves out the energy of that canting, which can exceed the whole anisotropy, and reverse its sign. Second variation in the multicollinear form, which includes canting but can also give an ion a false anisotropy, above all one of spin ½, would make the whole energy along [1 0 0.89] less that along [1 0 −0.10] +0.0355 meV per magnetic atom, in place of +0.0320.", "The finest k-mesh has 360 points, with a smearing of 0.05 eV. The directions are compared by their free energies at that smearing. The PAW data and the cutoff, of 594 eV, are the defaults of the DFT code."]}, "run_times": {"this_property": ["r²SCAN single point (26 atoms, 45 k-points, spin-polarised): 1.7 min on 4 vCPUs (Intel Xeon).", "NumPy and SciPy, dipolar sum over the spin density: 54 s on 4 vCPUs (Intel Xeon).", "r²SCAN single point with force-theorem magnetic anisotropy, continued from the converged state, 2 runs (26 atoms, 45 k-points, 360-point k-mesh for the non-self-consistent bands, spin-polarised): 16 to 17 min each on 4 vCPUs (Intel Xeon).", "Together these used 2.3 vCPU-hours."]}}